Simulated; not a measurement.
{"formula": "CrN", "space_group": "Pmmn", "property": "Bader charges", "method": {"name": "r²SCAN, with Bader's analysis of the density", "program": "our DFT code", "known_error": "In our tests on over 100 crystals, our DFT code's and VASP's mean charges of an element differed by 0.01 e in the median, and by about 0.3 e at most, in perchlorates, where our DFT code's match a calculation with all the electrons."}, "notes": ["Sites are numbered by element in the order of the structure's list, and are given only where an element's atoms differ by 0.05 e or more.", "A Bader charge is not an oxidation state: in a salt it's usually smaller, and in an alloy it also counts how the atoms share the space.", "Our own script averages the atoms' charges, and gives any maximum of the density on a bond between two like atoms of a non-metal or metalloid to those atoms.", "Electrons between the atoms, as in an electride, count as an atom's unless the density has a maximum there.", "The remaining notes are on the crystal's structure and ground state.", "r²SCAN can give a metal moments that are too large, or that the real one lacks, and can choose the wrong order."], "structure": {"origin_choice": 2, "cell": {"a": 3.1, "b": 9.726, "c": 4.464}, "sites": [["Cr", "2a", 0.25, 0.25, 0.0903], ["Cr", "4e", 0.25, 0.6046, 0.4447], ["N", "2b", 0.25, 0.75, 0.1645], ["N", "4e", 0.25, 0.0868, 0.3168]], "relaxed_in": "r²SCAN", "starting_structure": "a calculated one from the Alexandria database"}, "values": {"mean_charges_e": {"Cr": 1.45, "N": -1.45}, "charges_of_unlike_sites_e": {"Cr1": 1.52, "Cr2": 1.41, "N1": -1.49, "N2": -1.43}, "mean_basin_volumes_Å3": {"Cr": 9.4, "N": 13.0}}, "ground_state": {"method": "r²SCAN", "program": "our DFT code", "energy_above_hull_meV_per_atom": 284, "magnetic_order": "antiferromagnetic"}, "notes_on_the_results": {"notes": ["The remaining notes are on the crystal's structure and ground state.", "The crystal lies 284 meV per atom above another structure of this formula, a measured one (COD 9016422) in space group Fm-3m."]}, "run_times": {"this_property": ["Our DFT code, r²SCAN single point with Bader charges (12 atoms, 704 k-points, spin-polarised): 54 s on 16 vCPUs (AMD EPYC)."]}}